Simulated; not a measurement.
{"material": "TiAl(101) on Ta-ended TaN(10−11) (tungsten carbide structure)", "family": "metal films on ceramics with which they would react", "design": {"metal": "TiAl(101)", "substrate": "theta-TaN(10-11):Ta"}, "interface": "TiAl(101) on Ta-ended TaN(10−11) (tungsten carbide structure)", "metal_structure": "L1₀", "model": "A clean film on a clean face, at 0 K. It is strained to a common cell with at least six of its atoms to a layer, and never to a smaller one or a multiple of that, even where the two lattices match, so it usually meets the face at many different sites. The work of adhesion is the work to part them, or twice the metal's surface energy if that is less. The contact angle follows from it by the Young–Dupré equation.", "method": "r²SCAN+rVV10 with PAW at 450 eV, in the DFT code. The learned potential PET-MAD searched for the face's reconstruction and the film's placing, and DFT relaxed the lowest that it found, with the ceramic's lower half held and the film's outer layers rigid. There is no dipole correction. Each material's crystal and surface energy, and an insulator's band edges, were calculated once beforehand, and aren't among this design's timed runs.", "check_against_measurements": {"summary": "This method failed its check. On 45 pairs that would react, changes in the work of adhesion were 1.3 J/m² from those of liquid drops, mostly read at second hand, where 0.45 was allowed and predicting none gives 0.94. Under half of the large changes had the right sign. The drops' works were divided by 0.78, for temperature. A real drop lies on the products of its reaction, while this film lies on the unreacted crystal. The angle was not scored, and the height and any barrier are unchecked.", "properties": {}}, "warnings": ["This face's ending names its highest atoms, or an ionic crystal's highest cation, which needn't make up its whole outer plane.", "The film is perfectly ordered, and none of its elements is let gather at a face. Its contact angle is only formal."], "work_of_adhesion_J_per_m2": 3.89, "work_to_part_J_per_m2": 3.89, "work_to_part_before_sides_relax_J_per_m2": 4.5, "work_to_part_by_PET_MAD_J_per_m2": 3.29, "given_back_as_sides_relax_J_per_m2": {"film": 0.47, "ceramic": 0.14}, "contact_angle_degrees": 26, "metal_surface_energy_J_per_m2": 2.05, "ceramic_surface_energy_mean_of_both_faces_J_per_m2": 3.71, "first_layer_above_highest_ceramic_atom_angstrom": 2.3, "first_layer_to_nearest_ceramic_atom": {"Al–N": {"least_angstrom": 3.2, "mean_angstrom": 3.29, "film_atoms": 4, "film_atoms_near_the_least": 4, "near_means_within_angstrom": 0.35}, "Al–Ta": {"least_angstrom": 2.66, "mean_angstrom": 2.8, "film_atoms": 4, "film_atoms_near_the_least": 4, "near_means_within_angstrom": 0.35}, "Ti–N": {"least_angstrom": 2.22, "mean_angstrom": 2.76, "film_atoms": 4, "film_atoms_near_the_least": 2, "near_means_within_angstrom": 0.35}, "Ti–Ta": {"least_angstrom": 2.66, "mean_angstrom": 2.75, "film_atoms": 4, "film_atoms_near_the_least": 4, "near_means_within_angstrom": 0.35}}, "in_the_top_angstrom_of_a_cell_of_the_bare_face": "1 Ta and 1 N", "area_angstrom2": 56.2, "film_principal_strains": [0.0412, -0.0247], "angle_as_laid_between_film_shortest_in_plane_bond_and_face_shortest_repeat_degrees": 20.5, "k_mesh": [4, 3, 1], "crystals": ["TaN is indexed in P-6m2, with a = 2.930 Å, c = 2.880 Å, as DFT relaxed it. It started from the Crystallography Open Database's entry 1538016, which PET-MAD relaxed first.", "TiAl is indexed in P4/mmm, with a = 2.806 Å, c = 4.057 Å, as DFT relaxed it. It started from the Materials Project's entry mp-1953, which PET-MAD relaxed first."], "structure_relaxed_by_PET_MAD": {"cell_angstrom": [[2.019, -5.474, 0.0], [9.261, 2.737, 0.0], [0.0, 0.0, 28.174]], "elements": ["N", "N", "N", "N", "N", "Ta", "Ta", "Ta", "Ta", "Ta", "N", "N", "N", "N", "N", "Ta", "Ta", "Ta", "Ta", "Ta", "N", "N", "N", "N", "N", "Ta", "Ta", "Ta", "Ta", "Ta", "N", "N", "N", "N", "N", "Ta", "Ta", "Ta", "Ta", "Ta", "N", "N", "N", "N", "N", "Ta", "Ta", "Ta", "Ta", "Ta", "Ti", "Ti", "Ti", "Ti", "Al", "Al", "Al", "Al", "Ti", "Ti", "Ti", "Ti", "Al", "Al", "Al", "Al", "Ti", "Ti", "Ti", "Ti", "Al", "Al", "Al", "Al", "Ti", "Ti", "Ti", "Ti", "Al", "Al", "Al", "Al"], "positions_angstrom": [[5.068, -0.37, 5.5], [0.96, -0.37, 5.5], [8.132, -3.107, 5.5], [4.024, -3.107, 5.5], [9.176, -0.37, 5.5], [7.305, -1.223, 5.764], [3.196, -1.223, 5.764], [8.35, 1.514, 5.764], [6.26, -3.96, 5.764], [2.152, -3.96, 5.764], [6.229, -2.38, 7.324], [2.121, -2.38, 7.324], [7.274, 0.358, 7.324], [3.166, 0.358, 7.324], [10.338, -2.38, 7.324], [5.213, -0.423, 7.636], [1.105, -0.423, 7.636], [8.277, -3.16, 7.636], [4.169, -3.16, 7.636], [9.322, -0.423, 7.636], [4.214, -1.608, 9.235], [9.367, 1.129, 9.235], [5.259, 1.129, 9.235], [3.169, -4.346, 9.235], [8.322, -1.608, 9.235], [6.273, -2.397, 9.563], [2.174, -2.393, 9.543], [7.313, 0.338, 9.548], [3.217, 0.347, 9.558], [10.382, -2.395, 9.54], [6.312, -0.852, 11.154], [2.224, -0.837, 11.118], [7.355, 1.883, 11.113], [5.278, -3.572, 11.169], [10.429, -0.848, 11.106], [4.248, -1.62, 11.513], [9.418, 1.108, 11.426], [5.309, 1.107, 11.518], [3.202, -4.341, 11.469], [8.373, -1.643, 11.472], [4.336, -0.083, 13.129], [0.22, -0.06, 12.888], [7.456, -2.86, 13.106], [3.245, -2.782, 13.023], [8.466, -0.111, 12.902], [6.37, -0.914, 13.412], [2.188, -0.807, 13.366], [7.531, 1.817, 13.344], [5.264, -3.594, 13.437], [10.426, -0.833, 13.402], [13.955, -4.976, 15.665], [12.115, -7.017, 15.991], [15.664, -2.74, 15.405], [19.186, -5.877, 15.332], [11.274, -4.138, 15.698], [18.504, -3.125, 15.857], [14.989, -7.542, 15.732], [16.691, -5.288, 15.888], [13.313, -7.855, 18.102], [18.7, -1.608, 18.035], [15.064, -5.804, 18.076], [16.865, -3.696, 18.08], [12.268, -5.117, 18.062], [19.648, -4.43, 18.046], [14.098, -3.074, 17.987], [17.885, -6.483, 17.984], [12.445, -3.446, 20.366], [19.895, -2.762, 20.366], [16.274, -6.868, 20.366], [18.085, -4.815, 20.366], [13.454, -6.183, 20.366], [20.905, -5.499, 20.366], [15.265, -4.13, 20.366], [17.075, -2.078, 20.366], [13.684, -4.554, 22.674], [11.873, -6.606, 22.674], [15.494, -2.5, 22.674], [19.324, -5.922, 22.674], [10.864, -3.869, 22.674], [18.314, -3.185, 22.674], [14.693, -7.291, 22.674], [16.504, -5.238, 22.674]]}, "structure_relaxed_by_DFT": {"cell_angstrom": [[2.019, -5.474, 0.0], [9.261, 2.737, 0.0], [0.0, 0.0, 28.174]], "elements": ["N", "N", "N", "N", "N", "Ta", "Ta", "Ta", "Ta", "Ta", "N", "N", "N", "N", "N", "Ta", "Ta", "Ta", "Ta", "Ta", "N", "N", "N", "N", "N", "Ta", "Ta", "Ta", "Ta", "Ta", "N", "N", "N", "N", "N", "Ta", "Ta", "Ta", "Ta", "Ta", "N", "N", "N", "N", "N", "Ta", "Ta", "Ta", "Ta", "Ta", "Ti", "Ti", "Ti", "Ti", "Al", "Al", "Al", "Al", "Ti", "Ti", "Ti", "Ti", "Al", "Al", "Al", "Al", "Ti", "Ti", "Ti", "Ti", "Al", "Al", "Al", "Al", "Ti", "Ti", "Ti", "Ti", "Al", "Al", "Al", "Al"], "positions_angstrom": [[5.068, -0.37, 5.5], [0.96, -0.37, 5.5], [8.132, -3.107, 5.5], [4.024, -3.107, 5.5], [9.176, -0.37, 5.5], [7.305, -1.223, 5.764], [3.196, -1.223, 5.764], [8.35, 1.514, 5.764], [6.26, -3.96, 5.764], [2.152, -3.96, 5.764], [6.229, -2.38, 7.324], [2.121, -2.38, 7.324], [7.274, 0.358, 7.324], [3.166, 0.358, 7.324], [10.338, -2.38, 7.324], [5.213, -0.423, 7.636], [1.105, -0.423, 7.636], [8.277, -3.16, 7.636], [4.169, -3.16, 7.636], [9.322, -0.423, 7.636], [4.214, -1.608, 9.235], [9.367, 1.129, 9.235], [5.259, 1.129, 9.235], [3.169, -4.346, 9.235], [8.322, -1.608, 9.235], [6.275, -2.397, 9.565], [2.169, -2.392, 9.539], [7.312, 0.336, 9.549], [3.216, 0.345, 9.558], [10.378, -2.395, 9.537], [6.315, -0.848, 11.154], [2.213, -0.834, 11.118], [7.362, 1.882, 11.119], [5.276, -3.573, 11.16], [10.424, -0.843, 11.094], [4.246, -1.609, 11.493], [9.424, 1.102, 11.425], [5.308, 1.102, 11.508], [3.2, -4.341, 11.457], [8.38, -1.645, 11.475], [4.318, -0.081, 13.12], [0.203, -0.054, 12.881], [7.456, -2.873, 13.104], [3.221, -2.782, 12.987], [8.466, -0.1, 12.908], [6.37, -0.922, 13.396], [2.19, -0.812, 13.362], [7.519, 1.83, 13.326], [5.263, -3.567, 13.39], [10.444, -0.847, 13.398], [13.875, -4.921, 15.682], [12.028, -7.001, 15.99], [15.578, -2.715, 15.336], [19.169, -5.928, 15.362], [11.215, -4.114, 15.778], [18.467, -3.165, 15.88], [14.901, -7.488, 15.704], [16.628, -5.262, 15.853], [13.305, -7.846, 18.132], [18.686, -1.616, 18.05], [15.034, -5.768, 18.088], [16.827, -3.682, 18.083], [12.252, -5.12, 18.071], [19.629, -4.429, 18.076], [14.063, -3.046, 17.978], [17.853, -6.452, 17.975], [12.446, -3.444, 20.364], [19.897, -2.759, 20.364], [16.276, -6.865, 20.364], [18.086, -4.812, 20.364], [13.456, -6.181, 20.364], [20.906, -5.497, 20.364], [15.266, -4.128, 20.364], [17.077, -2.075, 20.364], [13.685, -4.551, 22.672], [11.875, -6.604, 22.672], [15.496, -2.498, 22.672], [19.326, -5.92, 22.672], [10.865, -3.867, 22.672], [18.316, -3.182, 22.672], [14.695, -7.288, 22.672], [16.505, -5.235, 22.672]]}, "notes_on_the_results": {"warnings": ["By PET-MAD's energies of known phases, these two would react, by 0.22 eV an atom. This is their contact before any new phase has grown."]}, "run_times": ["search of a film's placings with PET-MAD (82 atoms): 37 s on 16 vCPUs (Intel Xeon).", "r²SCAN+rVV10 relaxation of a slab, 5 runs (32 to 82 atoms): 23 to 173 s each on 16 vCPUs (AMD EPYC, Intel Xeon)."]}